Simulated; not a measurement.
{"formula": "Cs4CdGe2O7", "space_group": "P-1", "property": "spin–orbit splittings at the band edges", "method": {"name": "r²SCAN with spin–orbit coupling", "program": "dft", "known_error": "In our tests on 11 semiconductors with no atom heavier than tellurium, r²SCAN's split-off energies were typically 5% under the measured ones (in Carrier and Wei, arXiv:cond-mat/0403409), while its gaps are usually too narrow, and its spin splittings have had only one test against measurement (Sakano et al., arXiv:1205.3005)."}, "notes": ["The bands, and so the gap, were made self-consistent with spin–orbit coupling, with no atom moved.", "The crystal has an inversion, which with time reversal keeps every level twofold, so no band's spins are split.", "Coordinates of k are in the reciprocal axes of the conventional cell.", "The remaining notes are on the crystal's structure and ground state.", "The gap in r²SCAN is typically 20 to 30% too narrow, by our tests."], "structure": {"cell": {"a": 6.786, "b": 7.431, "c": 7.61, "alpha": 112.71, "beta": 101.18, "gamma": 105.66}, "sites": [["Cs", "2i", 0.1869, 0.4265, 0.776], ["Cs", "2i", 0.4163, 0.9503, 0.7135], ["Cd", "1a", 0, 0, 0], ["Ge", "2i", 0.2857, 0.4293, 0.2777], ["O", "1h", 0.5, 0.5, 0.5], ["O", "2i", 0.037, 0.2738, 0.2801], ["O", "2i", 0.2915, 0.6553, 0.2616], ["O", "2i", 0.3238, 0.239, 0.0711]], "relaxed_in": "r²SCAN", "starting_structure": "a calculated one from the Open Quantum Materials Database"}, "values": {"r²SCAN_gap_without_the_coupling_eV": 2.77, "r²SCAN_gap_with_the_coupling_eV": 2.77, "valence_top_at": "zone-boundary point k = (0.5, 0, −0.5)", "conduction_bottom_at": "Γ", "valence_spin_splitting_meV": 0, "valence_spin_splitting_coefficient_α_eV_Å": 0, "conduction_spin_splitting_meV": 0, "conduction_spin_splitting_coefficient_α_eV_Å": 0}, "ground_state": {"method": "r²SCAN", "program": "dft", "energy_above_hull_meV_per_atom": 43, "magnetic_order": "none"}, "notes_on_the_results": {"notes": ["Without the coupling, neither edge is a threefold level that lies clear of the other bands, so no split-off energy is given."]}, "run_times": {"this_property": ["r²SCAN+SOC single point with band energies (14 atoms, 36 k-points, with a search for the band edges over many further k-points): 20 s on 16 vCPUs (Intel Xeon)."]}}